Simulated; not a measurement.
{"property": "capture of carriers at a defect's level", "host": "monoclinic HfO₂", "formula": "HfO2", "space_group": "P2_1/c", "defect": "Mg on a site of Hf next to Sn on a site of Hf", "symbol": "Mg_Hf–Sn_Hf", "level": "(-1/-2)", "series": ["Capture at the levels of Mg_Hf–Sn_Hf in monoclinic HfO₂", "Capture at the (-1/-2) level of Mg_Hf in monoclinic HfO₂, alone and with a neighbouring defect", "Capture at the (-1/-2) level of Sn_Hf in monoclinic HfO₂, alone and with a neighbouring defect"], "method": "Every value is calculated by DFT, and not measured, in our plane-wave PAW DFT code. Each is under its method's name: the screened hybrid HSE06; DD-r²SCAN, which is r²SCAN with a share of 1/ε∞ = 0.22 of unscreened exact exchange; the middle-range hybrid HISS; or plain r²SCAN, whose gap is too narrow. The cell has 144 sites, on r²SCAN's lattice, with one mean-value k-point and smooth cutoffs centred on 510 eV (HSE06 and HISS) and 540 eV (DD-r²SCAN and r²SCAN). Each charge's start came from a search of many sites, shapes and spins in r²SCAN and HSE06, on an earlier build. HSE06 relaxed those starts. To find two states that a downhill path joins, one charge's structure is then given the other charge and relaxed. Each method relaxed both states at those spins, and followed each along the line through the minima, with closed shells kept unpolarised. Lower electronic states were searched for at both minima's structures, and not at the other points. The points take a looser SCF tolerance than the default, which moved a test's energy by under 0.2 meV. Where the carrier leaves its orbital on the defect, the difference of the two curves is extended as a straight line. Levels have Kumagai and Oba's correction (Phys. Rev. B 89, 195205), and count from that method's own band edges. The ions beyond the cell are added, as a second vibration that a point charge displaces, to the relaxation energies, Huang–Rhys factors, light, barriers and cross-sections. Cross-sections follow Alkauskas, Yan and Van de Walle (Phys. Rev. B 90, 075202), on each method's anharmonic curves. All take HSE06's electron–phonon coupling with the bands within 26 meV of the edge, uncorrected for the cell's charge, and a point charge's Sommerfeld factor at HSE06's harmonic mean mass. That analysis is by our own code. There is no spin–orbit coupling, dispersion term, vibrational entropy or narrowing of the gap by vibrations.", "lab_check": {"result": "This kind missed most of the marks that were set before it was compared with measurements. Only its levels passed. The figures are HSE06's, mostly for Si, Ge and GaN, and no gate oxide or silicon nitride was checked.", "levels": "Passed in HSE06 and DD-r²SCAN, and missed in the other two. 55 of 57 were found, and missed by 0.13 eV on average (10% of the gap), and by up to 0.67. DD-r²SCAN's missed by 0.13, HISS's by 0.18 and r²SCAN's by 0.28. Differences within a host missed by 0.14 eV, which is 90% of their mean size, though those over 0.2 eV had the right sign in 93% of pairs. The only three in oxides (Ga₂O₃ and ZnO) were all about 0.4 eV too shallow (34 to 71% of their depth). HSE06's gaps of GaN and AlN are 8% too narrow, and the other hybrids' 5 to 16% too wide. Oxides' gaps may be further off.", "relaxation_energies": "Missed. 20 were too large by 0.17 eV on average (53% of the measured mean), as an offset and not a factor, and the other hybrids' were larger still. In GaN about 0.07 eV of that comes from how the measured ones are defined. Changes within a host were good to 28%, and those over 0.1 eV had the right sign in 96% of pairs. Ten phonon energies were 37% too low, largely as they leave out the ions beyond the cell.", "light": "Missed. All 16 energies were too low, by 0.45 eV on average (17%; DD-r²SCAN's missed by 12% and HISS's by 11%) and by up to 1.3 in ZnO, though changes over 0.2 eV within a host all had the right sign. Ten widths in GaN were within 11% on average, but their order was unreliable.", "cross_sections": "Missed badly. 30 of 44 got a value. The 16 that release under three times their relaxation energy were off by a median factor of 10, and by up to 10⁵. The other 14 were off by a median factor of about 6,000, and by up to 10¹⁰ or more, nearly all too low, as were all 7 at attractive centres.", "barriers": "Missed. The cross-sections' own had a value for only 11, which missed by 0.02 eV on average, or as much as their size. Of the 16 classical barriers on the curves, 8 were under 0.1 eV, and the rest were 0.12 to 2.3 eV. So a high barrier or a small cross-section here doesn't show that the real capture is slow."}, "known_error": "A random sample, of 69 levels of 25 defects, was repeated in HSE06 in a cell about twice as large, at one k-point. In gaps over 2 eV the levels moved by 0.3% of the gap on average, the relaxation energies by 1.5% of their mean and the barriers by 5% of theirs. In narrower gaps those were 1.3%, 7% and 27%, the last mostly in a few cases. Cross-sections typically moved under twofold, but at worst by over 10⁵ (in Ge). By the later, fuller set of those repeats, about one in nine distances between the minima, and one in seven Huang–Rhys factors, moved by 10% or more. Searching 26 crossings in all coordinates changed their barriers by about 20% of their mean, and lowered 5 by over 0.1 eV. In a small cell, VASP's HSE06 repeated 172 sums of the two relaxation energies to 0.3% of their mean in the wider gaps, and to 0.5% in the narrower. In one more it ended in another electronic state, and was 55% higher. A barrier that rests on an extended curve is rough. Searching 61 defects again, with three times the random moves, found a lower state at 7 of their 183 stable charges (4%).", "definitions": "Q is the mass-weighted distance along the straight line from the higher charge's minimum (x = 0) to the lower's (x = 1). A charge's relaxation energy is its energy at the other's structure above its own minimum. Its phonon energy is from the cell's curvature along Q about that minimum, and its Huang–Rhys factor counts the phonons in its relaxation. A barrier on the curves is the least classical energy at which the two states meet, with the carrier at its band's edge. Tunnelling or a crossing off the line can make a real activation energy far lower, and a repulsive centre's field adds to it. Marcus's is (released − λ)²/4λ, for the mean relaxation energy λ, where the two are within twofold. A capture is inverted if it releases more than the final charge's relaxation energy. Light's energies are vertical ones, between the level and that band's edge. They're given where they lie in the gap and both charges keep the carrier on the defect, and don't show that it glows. A width is at half height, for a Gaussian. It takes one vibration along the line for all those in the cell, and so is narrower than they would give wherever soft and stiff ones both take part. A cross-section is for direct capture by many phonons alone, into one final structure, and is the coefficient over √(3kT/m), with the density-of-states mass. It leaves out capture through excited or hydrogen-like states, other vibrations, Auger capture and light, so a real one can be far larger. The carrier is taken to be in its band, though many oxides trap holes by themselves. A host's atom between the sites, with an empty site beside it, has sometimes just swung aside by about 1 Å, with its bonds whole. A small v is a vacancy.", "notes_with_values_in_HSE06_unless_they_name_another_method": ["In this host HSE06 traps a hole with no defect, about 0.11 eV from its band's edge. So a defect binds one only by as much as its level is deeper than that.", "Some of these results are doubtful; see the notes after them."], "band_gap_eV": {"HSE06": 5.72, "DD-r²SCAN": 6.58, "HISS": 6.58, "r²SCAN": 4.59}, "level_above_valence_band_eV": {"HSE06": 1.09, "DD-r²SCAN": 1.6, "HISS": 1.67, "r²SCAN": 0.41}, "distance_between_the_minima_u½Å": {"HSE06": 2.93, "DD-r²SCAN": 3.02, "HISS": 3.06, "r²SCAN": 2.31}, "longest_move_of_an_atom_Å": {"HSE06": 0.16, "DD-r²SCAN": 0.17, "HISS": 0.18, "r²SCAN": 0.12}, "part_of_each_relaxation_energy_from_ions_beyond_the_cell_eV": 0.28, "states": [{"charge": -1, "net_spin_μB": 1, "structure_in_HSE06": "One Sn lies on a 7-fold site of Hf, with 7 O at 2.04 to 2.35 Å. One Mg lies on a 7-fold site of Hf, with 7 O at 2.01 to 2.57 Å. Those two atoms are 3.64 Å apart.", "relaxation_is_a_rough_one_from_an_extended_curve_in": "HSE06, DD-r²SCAN and r²SCAN", "relaxation_energy_eV": {"HSE06": 1.08, "DD-r²SCAN": 1.3, "HISS": 1.45, "r²SCAN": 0.56}, "phonon_energy_meV": {"HSE06": 30, "DD-r²SCAN": 31, "HISS": 32, "r²SCAN": 22}, "Huang_Rhys_factor": {"HSE06": 30.0, "DD-r²SCAN": 36.0, "HISS": 39.0, "r²SCAN": 16.0}}, {"charge": -2, "net_spin_μB": 0, "structure_in_HSE06": "One Sn lies on a 7-fold site of Hf, with 7 O at 2.04 to 2.48 Å. One Mg lies on a 7-fold site of Hf, with 7 O at 2.01 to 2.54 Å. Those two atoms are 3.41 Å apart.", "relaxation_energy_eV": {"HSE06": 1.37, "DD-r²SCAN": 1.45, "HISS": 1.54, "r²SCAN": 0.95}, "phonon_energy_meV": {"HSE06": 34, "DD-r²SCAN": 35, "HISS": 36, "r²SCAN": 33}, "Huang_Rhys_factor": {"HSE06": 35.0, "DD-r²SCAN": 37.0, "HISS": 39.0, "r²SCAN": 23.0}}], "electron_capture": {"reaction": "Mg_Hf–Sn_Hf(-1) + e⁻ → Mg_Hf–Sn_Hf(-2)", "centre": "repulsive", "energy_released_eV": {"HSE06": 4.63, "DD-r²SCAN": 4.98, "HISS": 4.91, "r²SCAN": 4.17}, "barrier_on_the_curves_eV": {"HSE06": 2.15, "DD-r²SCAN": "over 2.5", "HISS": 2.14, "r²SCAN": 2.07}, "Marcus's_barrier_eV": {"HSE06": 2.37, "DD-r²SCAN": 2.36, "HISS": 1.94, "r²SCAN": "over 2.5"}, "emitted_light_eV": {"HSE06": 3.26, "DD-r²SCAN": 3.53, "HISS": 3.36, "r²SCAN": 3.22}, "its_width_at_0_K_eV": {"HSE06": 0.57, "DD-r²SCAN": 0.58, "HISS": 0.59, "r²SCAN": 0.54}, "absorbed_light_that_frees_the_carrier_eV": {"HISS": 6.36}, "doubts_on_the_cross_section": "In HSE06 the capture releases over three times its relaxation energy, where one vibration gives far too little, and other routes usually take over. The coupling along the line is very weak, as it is where symmetry forbids it, so other vibrations, or a band just past the edge, may carry the capture.", "direct_multiphonon_cross_section_at_300_K_cm²": {"HSE06": "under 1e-24", "DD-r²SCAN": "under 1e-24", "HISS": "under 1e-24", "r²SCAN": "under 1e-24"}, "in_HSE06": {"coupling_eV_per_u½Å": 0.0004, "coupling_taken_at": "Mg_Hf–Sn_Hf(-1)", "Sommerfeld_factor_at_300_K": 0.009}}, "hole_capture": {"reaction": "Mg_Hf–Sn_Hf(-2) + h⁺ → Mg_Hf–Sn_Hf(-1)", "centre": "attractive", "energy_released_eV": {"HSE06": 1.09, "DD-r²SCAN": 1.6, "HISS": 1.67, "r²SCAN": 0.41}, "barrier_rests_on_an_extended_curve_in": "HSE06, DD-r²SCAN, HISS and r²SCAN", "barrier_on_the_curves_eV": {"HSE06": 0.0, "DD-r²SCAN": 0.02, "HISS": 0.01, "r²SCAN": 0.01}, "Marcus's_barrier_eV": {"HSE06": 0.0, "DD-r²SCAN": 0.01, "HISS": 0.01, "r²SCAN": 0.04}, "emitted_light_eV": {"HISS": 0.22}, "absorbed_light_that_frees_the_carrier_eV": {"HSE06": 2.46, "DD-r²SCAN": 3.05, "HISS": 3.21, "r²SCAN": 1.37}, "doubts_on_the_cross_section": "A value over 1.4e-14 cm² passes what s-wave scattering allows at 300 K, so it only shows that the capture is very fast.", "direct_multiphonon_cross_section_at_300_K_cm²": {"HSE06": 3.9e-12, "DD-r²SCAN": 2.3e-12, "HISS": 2.9e-12, "r²SCAN": 2.1e-12}, "its_range_among_the_hybrids_in_decades": 0.2, "in_HSE06": {"coupling_eV_per_u½Å": 0.061, "coupling_taken_at": "Mg_Hf–Sn_Hf(-1)", "Sommerfeld_factor_at_300_K": 30.0, "coefficient_at_300_K_cm³_per_s": 2.6e-05, "cross_section_cm²": {"150 K": 8.8e-12, "450 K": 2.3e-12}, "its_activation_energy_near_300_K_eV": -0.03}}, "agreement_between_methods": {"the_level_lies": {"in the gap's lower half": "HSE06, DD-r²SCAN, HISS and r²SCAN"}, "the_lower_barrier_on_the_curves_is": {"the hole's": "HSE06, DD-r²SCAN, HISS and r²SCAN"}, "the_electron's_capture_is": {"inverted": "HSE06, DD-r²SCAN, HISS and r²SCAN"}, "the_hole's_capture_is": {"inverted": "HSE06, DD-r²SCAN and HISS", "not inverted": "r²SCAN"}, "range_of_λ_among_the_hybrids_as_percent_of_its_mean": 20}, "atoms_in_HSE06": {"orbital_that_takes_the_carrier": "By Löwdin's projections at x = 0.5 and one k-point, which can make like atoms differ, it has 68% on O9 (mostly p) and 5% on O14 (mostly p), and 3% on the half of the atoms that is furthest from the defect.", "bonds_and_near_distances_that_change_most_Å_from_-1_to_-2": ["O9–Hf1 2.168 → 1.996", "O9–Sn1 2.210 → 2.049", "O7–Mg1 2.130 → 2.281", "O12–Sn1 2.352 → 2.481", "Hf1–O15 2.090 → 2.200", "Hf1–O16 2.176 → 2.280"], "columns": "atom | place at x = 0, in Å from the defect's middle | move to x = 1, in Å | moments at x = 0 and 1, in μB | Bader charges likewise", "nearest_atoms": ["Sn1 | -0.21 1.19 1.36 | -0.04 -0.04 -0.09 | 0.01 0.00 | 2.61 2.61", "Mg1 | 0.21 -1.19 -1.36 | -0.09 0.12 0.06 | 0.01 0.00 | 1.77 1.77", "O1 | -1.56 -2.12 -1.53 | 0.00 -0.02 -0.02 | 0.02 0.00 | -1.39 -1.39", "O2 | -1.37 -0.34 2.05 | 0.00 0.00 0.06 | 0.04 0.00 | -1.33 -1.35", "O3 | -1.95 2.23 1.05 | -0.02 0.01 0.04 | 0.00 0.00 | -1.35 -1.35", "O4 | 1.36 0.14 0.52 | 0.04 0.00 0.02 | 0.00 0.00 | -1.38 -1.38", "O5 | 0.43 2.57 2.77 | -0.01 -0.04 -0.03 | 0.00 0.00 | -1.38 -1.38", "O6 | -0.56 -0.32 -3.14 | 0.02 -0.04 -0.06 | 0.03 0.00 | -1.37 -1.38", "O7 | 1.34 -2.62 -2.46 | -0.01 0.00 0.01 | 0.00 0.00 | -1.43 -1.42", "O8 | 0.90 -2.49 0.20 | -0.01 0.01 0.01 | 0.00 0.00 | -1.44 -1.43", "O9 | -1.01 0.41 -0.55 | 0.04 0.10 0.00 | 0.81 0.00 | -0.83 -1.39", "O10 | 0.83 2.69 0.17 | 0.03 0.03 -0.01 | 0.01 0.00 | -1.39 -1.40", "O11 | 1.82 0.10 -2.23 | 0.00 0.01 -0.01 | 0.00 0.00 | -1.44 -1.44", "O12 | 0.93 0.06 3.09 | 0.03 -0.04 0.03 | 0.00 0.00 | -1.39 -1.39", "Hf1 | -2.79 1.61 -0.82 | 0.14 -0.07 0.01 | 0.01 0.00 | 2.75 2.75", "O13 | -1.06 -2.95 -4.14 | -0.01 -0.02 0.00 | 0.00 0.00 | -1.36 -1.36", "O14 | -1.48 2.99 -1.54 | -0.04 0.12 0.02 | 0.04 0.00 | -1.35 -1.37", "O15 | -4.26 2.71 0.17 | 0.01 -0.01 0.00 | 0.00 0.00 | -1.40 -1.41", "O16 | -3.83 2.63 -2.44 | 0.01 -0.01 -0.01 | 0.00 0.00 | -1.41 -1.41"]}, "curves_in_HSE06": {"columns": "x | Q in u½Å | the cell's energy in eV above its own minimum, of Mg_Hf–Sn_Hf(-1) | of Mg_Hf–Sn_Hf(-2). Brackets mark a point that the curve leaves out, as one charge's electrons are changing their state there or before it, and a dash one that wasn't obtained.", "points": ["-1.64 | -4.80 | 2.604 | 6.740", "-1.20 | -3.53 | 1.401 | 4.822", "-0.79 | -2.32 | 0.601 | 3.268", "-0.39 | -1.14 | 0.145 | 2.030", "0.00 | 0.00 | 0.000 | 1.087", "0.25 | 0.73 | 0.059 | 0.626", "0.50 | 1.47 | 0.227 | 0.285", "0.75 | 2.20 | 0.470 | 0.073", "1.00 | 2.93 | (0.677) | 0.000", "1.35 | 3.96 | (0.889) | 0.152", "1.69 | 4.95 | (1.342) | 0.616", "2.02 | 5.93 | – | 1.417", "2.36 | 6.92 | – | 2.621"]}, "repeats": {"HSE06_in_96_sites_at_one_k_point": {"note": "A relaxation energy is a rough one, from an extended curve.", "level_above_valence_band_eV": 1.09, "distance_u½Å": 2.93, "relaxation_energies_eV": [1.09, 1.37], "barriers_eV": {"electron": 2.12, "hole": 0.0}}, "HSE06_in_288_sites_at_one_k_point": {"note": "A relaxation energy is a rough one, from an extended curve.", "level_above_valence_band_eV": 1.08, "distance_u½Å": 3.08, "relaxation_energies_eV": [1.09, 1.39], "barriers_eV": {"electron": 2.14, "hole": 0.0}, "cross_sections_at_300_K_cm²": {"electron": "under 1e-24", "hole": 4e-12}}}, "host_crystal": {"primitive_cell_Å": ["5.1136 0.0000 -0.0068", "0.0000 5.1816 0.0000", "-0.8647 0.0000 5.2237"], "supercell_matrix": [[-1, 2, -1], [1, 2, 1], [2, -1, -1]], "nearest_image_Å": 12.4, "means_over_directions_in_r²SCAN": {"optical_permittivity": 4.55, "static_permittivity": 17.6, "mean_longitudinal_optical_phonon_meV": 83}, "masses_of_one_band_and_valley_in_HSE06": {"electron": {"density_of_states": 1.6, "harmonic_mean": 1.3}, "hole": {"density_of_states": 3.1, "harmonic_mean": 2.7}}}, "notes_on_the_results": {"notes_with_values_in_HSE06_unless_they_name_another_method": ["Mg_Hf–Sn_Hf(-1) is never the lowest charge (a negative U), by at least 0.40 eV: 0 and -2 are equal at 1.46 eV from the valence band's edge.", "This Mg_Hf–Sn_Hf(-2) lies 0.03 eV above the lowest that was found at that charge. The level between the two charges' lowest states is at 1.06 eV from the valence band's edge."]}, "run_times": ["HSE06 relaxation and search for lower electronic states in our DFT code, 3 runs (144 atoms): 28 to 42 s each on one H100.", "HSE06 in our DFT code: both charges' relaxations, the points of both curves, and the searches for lower electronic states, 3 runs (96 to 288 atoms): 170 to 924 s each on one H100.", "HSE06 relaxation of the perfect supercell, and band edges in the primitive cell, in our DFT code, 3 runs (96 to 288 atoms): 12 to 42 s each on one H200.", "HSE06 electron–phonon couplings with the band edges in our DFT code, 2 runs (144 to 288 atoms): 177 to 750 s each on one H100.", "DD-r²SCAN in our DFT code: both charges' relaxations, the points of both curves, and the searches for lower electronic states (144 atoms): 292 s on one H100.", "DD-r²SCAN relaxation of the perfect supercell, and band edges in the primitive cell, in our DFT code (144 atoms): 17 s on one H200.", "HISS in our DFT code: both charges' relaxations, the points of both curves, and the searches for lower electronic states (144 atoms): 327 s on one H100.", "HISS relaxation of the perfect supercell, and band edges in the primitive cell, in our DFT code (144 atoms): 49 s on one H200.", "r²SCAN in our DFT code: both charges' relaxations, the points of both curves, and the searches for lower electronic states (144 atoms): 1,364 s on 32 vCPUs (AMD EPYC 9755).", "r²SCAN relaxation of the perfect supercell, and band edges in the primitive cell, in our DFT code (144 atoms): 20 s on 32 vCPUs (AMD EPYC).", "HSE06 search for the two states' crossing in all coordinates, in our DFT code (144 atoms): 1,104 s on one H100.", "two points in the RPA on HSE06's orbitals in our DFT code, in the small cell, 2 runs (96 atoms): 277 to 2,196 s each on one H100."]}